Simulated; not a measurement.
{"formula": "Ag2(NH3)(N5)2", "space_group": "P2_1/c", "property": "electric field gradients and quadrupole couplings", "method": {"name": "r²SCAN", "program": "dft", "known_error": "In our tests on 74 crystals, 83 quadrupole couplings of various elements lay typically 10% from the measured ones, and within 25% four times in five, though small ones can be far off."}, "notes": ["The gradients are for atoms at rest. Vzz is the tensor's principal value of largest size. A coupling is the size of eQVzz/h, for the isotope's tabulated quadrupole moment Q (Stone, IAEA, INDC(NDS)-0833, 2021). A site's number counts its element's sites in the structure's order.", "Our tests had no ²H, and no ¹⁴N in a molecule. Where water or a CH₃, NH₃ or NH₄ group turns, a measured coupling is an average, and can be far smaller.", "The remaining notes are on the crystal's structure and ground state.", "The gap in r²SCAN is typically 20 to 30% too narrow, by our tests."], "caution": "Some of these results are doubtful; see the notes after them.", "structure": {"cell": {"a": 9.047, "b": 9.049, "c": 9.928, "beta": 108.55}, "sites": [["Ag", "2a", 0, 0, 0], ["Ag", "2d", 0.5, 0, 0.5], ["Ag", "4e", 0.2405, 0.1752, 0.7447], ["N", "4e", 0.003, 0.6002, 0.1849], ["N", "4e", 0.0128, 0.0408, 0.6546], ["N", "4e", 0.1287, 0.5927, 0.9069], ["N", "4e", 0.1453, 0.1358, 0.3585], ["N", "4e", 0.1881, 0.6382, 0.6078], ["N", "4e", 0.2263, 0.0164, 0.4153], ["N", "4e", 0.3934, 0.6403, 0.4084], ["N", "4e", 0.3996, 0.5378, 0.3162], ["N", "4e", 0.4203, 0.1927, 0.1715], ["N", "4e", 0.4856, 0.0699, 0.2337], ["N", "4e", 0.495, 0.236, 0.0836], ["H", "4e", 0.1512, 0.7257, 0.6533], ["H", "4e", 0.2354, 0.6775, 0.5345], ["H", "4e", 0.2739, 0.5849, 0.6837]], "relaxed_in": "r²SCAN", "starting_structure": "a measured one from the Crystallography Open Database"}, "values": {"sites": {"Ag1": {"Vzz_1e21_V_per_m2": -27.5, "asymmetry": 0.1}, "Ag2": {"Vzz_1e21_V_per_m2": -9.38, "asymmetry": 0.95}, "Ag3": {"Vzz_1e21_V_per_m2": 10.7, "asymmetry": 0.32}, "N1": {"Vzz_1e21_V_per_m2": -8.93, "asymmetry": 0.41, "Vzz_axis": "at 54° to its shortest bond (to N)", "isotope": "14N", "quadrupole_coupling_size_MHz": 4.41, "highest_NQR_line_MHz": 3.76}, "N2": {"Vzz_1e21_V_per_m2": -7.27, "asymmetry": 0.65, "Vzz_axis": "at 54° to its shortest bond (to N)", "isotope": "14N", "quadrupole_coupling_size_MHz": 3.6, "highest_NQR_line_MHz": 3.28}, "N3": {"Vzz_1e21_V_per_m2": -9.21, "asymmetry": 0.37, "Vzz_axis": "at 53° to its shortest bond (to N)", "isotope": "14N", "quadrupole_coupling_size_MHz": 4.55, "highest_NQR_line_MHz": 3.84}, "N4": {"Vzz_1e21_V_per_m2": -7.56, "asymmetry": 0.58, "Vzz_axis": "at 53° to its shortest bond (to N)", "isotope": "14N", "quadrupole_coupling_size_MHz": 3.74, "highest_NQR_line_MHz": 3.34}, "N5": {"Vzz_1e21_V_per_m2": -4.0, "asymmetry": 0.19, "Vzz_axis": "at 66° to the line to its nearest atom, an H", "isotope": "14N", "quadrupole_coupling_size_MHz": 1.98, "highest_NQR_line_MHz": 1.58}, "N6": {"Vzz_1e21_V_per_m2": -7.5, "asymmetry": 0.62, "Vzz_axis": "at 52° to its shortest bond (to N)", "isotope": "14N", "quadrupole_coupling_size_MHz": 3.71, "highest_NQR_line_MHz": 3.36}, "N7": {"Vzz_1e21_V_per_m2": -9.03, "asymmetry": 0.4, "Vzz_axis": "at 53° to its shortest bond (to N)", "isotope": "14N", "quadrupole_coupling_size_MHz": 4.46, "highest_NQR_line_MHz": 3.8}, "N8": {"Vzz_1e21_V_per_m2": -7.58, "asymmetry": 0.6, "Vzz_axis": "at 54° to its shortest bond (to N)", "isotope": "14N", "quadrupole_coupling_size_MHz": 3.75, "highest_NQR_line_MHz": 3.37}, "N9": {"Vzz_1e21_V_per_m2": -7.14, "asymmetry": 0.67, "Vzz_axis": "at 54° to its shortest bond (to N)", "isotope": "14N", "quadrupole_coupling_size_MHz": 3.53, "highest_NQR_line_MHz": 3.23}, "N10": {"Vzz_1e21_V_per_m2": -8.29, "asymmetry": 0.5, "Vzz_axis": "at 53° to its shortest bond (to N)", "isotope": "14N", "quadrupole_coupling_size_MHz": 4.1, "highest_NQR_line_MHz": 3.58}, "N11": {"Vzz_1e21_V_per_m2": -8.25, "asymmetry": 0.5, "Vzz_axis": "at 52° to its shortest bond (to N)", "isotope": "14N", "quadrupole_coupling_size_MHz": 4.08, "highest_NQR_line_MHz": 3.57}, "H1": {"Vzz_1e21_V_per_m2": 3.31, "asymmetry": 0.07, "isotope": "2H", "quadrupole_coupling_size_MHz": 0.228, "highest_NQR_line_MHz": 0.175}, "H2": {"Vzz_1e21_V_per_m2": 3.32, "asymmetry": 0.05, "isotope": "2H", "quadrupole_coupling_size_MHz": 0.23, "highest_NQR_line_MHz": 0.175}, "H3": {"Vzz_1e21_V_per_m2": 3.52, "asymmetry": 0.07, "isotope": "2H", "quadrupole_coupling_size_MHz": 0.244, "highest_NQR_line_MHz": 0.187}}}, "ground_state": {"method": "r²SCAN", "program": "dft", "energy_above_hull_meV_per_atom": 390, "magnetic_order": "none"}, "notes_on_the_results": {"notes": ["By Löwdin's projections, N1's p orbital along the axis of Vzz holds 1.48 electrons, and the two across it 1.06 each on average; N3's p orbital along the axis of Vzz holds 1.49 electrons, and the two across it 1.05 each on average; N7's p orbital along the axis of Vzz holds 1.48 electrons, and the two across it 1.06 each on average. These counts move charge from anions to cations, so they compare only between sites with like neighbours, and to about 0.03 electron. In our tests such counts followed large changes of a gradient, but not always those of about 10%.", "Where the asymmetry is near 1, Vzz's sign and axis say little."]}, "run_times": {"this_property": ["r²SCAN single point with electric field gradients (64 atoms, 48 k-points): 43 s on 16 vCPUs (Intel Xeon).", "r²SCAN single point (64 atoms, 48 k-points): 37 s on 16 vCPUs (AMD EPYC).", "Together these used 21 vCPU-minutes."]}}